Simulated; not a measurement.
{"formula": "C12H15IO6", "space_group": "P2_1", "property": "orbital make-up of the electronic states", "method": {"name": "r²SCAN+rVV10, with Löwdin's projections of the states", "program": "our DFT code", "known_error": "In our tests on 61 crystals, our DFT code and VASP agreed within 0.05 eV on a centre and 1 point on a share nine times in ten, but another choice of orbitals often changes a share by 10 to 60% of itself, and typically moves a centre by 0.1 eV, or by 0.3 for an early metal's d and 0.7 for a metal's p."}, "notes": ["Our DFT code projects the states on free atoms' orbitals, made orthogonal by Löwdin's method, and our own script averages over energy, so counts and shares are approximate.", "A shell's centre is the mean energy of the middle 80% of its filled states, over all its element's atoms, and its marks are the means around their 10% and 90% points. Its count includes its share of the bonds, so a formally empty shell has one too.", "Energies are from the valence-band top, and states are counted down to −12 eV. A shell may have gaps between its marks, so its centre is a mean and needn't be a level. Weight in a distant band can pull a mark far out, and the centre too.", "The shares of the highest filled and the lowest empty state are means over any states that are degenerate with them. Those within 0.3 eV can differ, since a flatter band nearby can outweigh that state.", "The rest of the states lies in shells that aren't named, such as most elements' outer s, or in no orbital, as between the atoms.", "These states are calculated without spin–orbit coupling, which would split I 5p.", "The remaining notes are on the crystal's structure and ground state.", "In a crystal of molecules, the gap in r²SCAN+rVV10 was typically 35 to 45% narrower than by G₀W₀ in our tests."], "caution": "Some of these results are doubtful; see the notes after them.", "structure": {"cell": {"a": 9.933, "b": 4.555, "c": 14.04, "beta": 106.77}, "sites": [["C", "2a", 0.0485, 0, 0.2844], ["C", "2a", 0.0565, 0.9971, 0.3948], ["C", "2a", 0.08, 0.519, 0.9253], ["C", "2a", 0.1282, 0.3413, 0.8614], ["C", "2a", 0.1566, 0.5387, 0.0251], ["C", "2a", 0.1869, 0.1592, 0.4534], ["C", "2a", 0.2531, 0.1835, 0.8988], ["C", "2a", 0.2799, 0.3803, 0.0618], ["C", "2a", 0.2965, 0.0446, 0.3202], ["C", "2a", 0.3179, 0.0378, 0.432], ["C", "2a", 0.3285, 0.2014, 0.9985], ["C", "2a", 0.4154, 0.8982, 0.2902], ["H", "2a", 0.0173, 0.1406, 0.1019], ["H", "2a", 0.0281, 0.224, 0.254], ["H", "2a", 0.0625, 0.7671, 0.4183], ["H", "2a", 0.1272, 0.4635, 0.5855], ["H", "2a", 0.1192, 0.6796, 0.0741], ["H", "2a", 0.1576, 0.9797, 0.5757], ["H", "2a", 0.1779, 0.3904, 0.4317], ["H", "2a", 0.2849, 0.2754, 0.2959], ["H", "2a", 0.3402, 0.3986, 0.1393], ["H", "2a", 0.3946, 0.9114, 0.2094], ["H", "2a", 0.3857, 0.7376, 0.5369], ["H", "2a", 0.4066, 0.1797, 0.4687], ["H", "2a", 0.3805, 0.3935, 0.6525], ["H", "2a", 0.4256, 0.0793, 0.0262], ["H", "2a", 0.4196, 0.6672, 0.3119], ["O", "2a", 0.0615, 0.3104, 0.7622], ["O", "2a", 0.0646, 0.6278, 0.5891], ["O", "2a", 0.1728, 0.8839, 0.2687], ["O", "2a", 0.2043, 0.1527, 0.5584], ["O", "2a", 0.3444, 0.7439, 0.4652], ["O", "2a", 0.4544, 0.539, 0.6605], ["I", "2a", 0.3311, 0.9316, 0.8018]], "relaxed_in": "r²SCAN+rVV10", "starting_structure": "a measured one from the Crystallography Open Database"}, "values": {"filled_shells": {"C 2p": {"electrons_per_atom": 2.6, "centre_eV": -5.37, "lower_mark_eV": -9.5, "upper_mark_eV": -1.3}, "H 1s": {"electrons_per_atom": 0.6, "centre_eV": -5.95, "lower_mark_eV": -10.0, "upper_mark_eV": -2.3}, "O 2p": {"electrons_per_atom": 4.6, "centre_eV": -4.52, "lower_mark_eV": -9.0, "upper_mark_eV": -1.4}, "I 5p": {"electrons_per_atom": 4.9, "centre_eV": -1.52, "lower_mark_eV": -4.4, "upper_mark_eV": -0.3}}, "shares_within_0.3_eV_of_the_valence_band_top_percent": {"C 2p": 56, "I 5p": 30, "O 2p": 12, "the rest": 1}, "shares_within_0.3_eV_of_the_conduction_band_bottom_percent": {"C 2p": 71, "I 5p": 11, "H 1s": 3, "O 2p": 1, "the rest": 14}, "shares_of_the_highest_filled_state_percent": {"C 2p": 55, "I 5p": 36, "O 2p": 8, "H 1s": 1, "the rest": 1}, "shares_of_the_lowest_empty_state_percent": {"C 2p": 86, "H 1s": 2, "I 5p": 2, "the rest": 10}}, "ground_state": {"method": "r²SCAN+rVV10", "program": "our DFT code", "energy_above_hull_meV_per_atom": 236, "magnetic_order": "none"}, "notes_on_the_results": {"notes": ["What a shell has below the lowest energy that is counted, as in the 2s bands of N, O and F, is left out, so its count can be short. That limit may run through a band here, so the marks and centres of H 1s may depend on it.", "The remaining notes are on the crystal's structure and ground state.", "Its volume ends 6% smaller than in the measured structure from which it began. The calculation leaves out thermal and zero-point expansion."]}, "run_times": {"this_property": ["Our DFT code, r²SCAN+rVV10 single point with density of states (68 atoms, 54 k-points, 360-point k-mesh for the density of states): 7.1 min on 16 vCPUs (Intel Xeon)."]}}